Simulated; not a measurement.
{"formula": "Sr2ZrNbO6", "space_group": "Fm-3m", "property": "relaxed structure and formation energy", "method": {"name": "r²SCAN", "program": "dft", "known_error": "On oxides and halides in our tests, it missed measured formation enthalpies by 0.07 eV per atom and volumes by 1% on average. Its competing phases and elements may have used any of our builds. Put on one zero, their energies agreed within 0.13 meV per atom in nine of ten, but about one magnetic run in fifty ended in another state."}, "notes": ["A learned potential took the relaxation's first steps, and DFT finished it. No distortion of lower symmetry was looked for, except any that an order of spins or orbitals brings, so the crystal may be unstable against one.", "The hull is built from a list of measured and predicted phases of these elements, in the same method. Most of those were relaxed by a learned potential and then loosely by DFT, which in a few left the potential's cell as it was.", "In our tests the cohesive energies of 22 transition metals missed by 0.4 eV per atom on average, and a compound carries its elements' errors in proportion.", "The states at the Fermi level are averaged over about 0.1 eV.", "Our list of phases has no other structure of this formula, so none was compared.", "The relaxed crystal is itself among the listed phases, one from the Materials Project."], "values": {"formation_energy_eV_per_atom": -3.294, "energy_above_hull_meV_per_atom": 49, "cohesive_energy_eV_per_atom": 6.57, "band_gap_eV": 0.0, "states_at_fermi_level_per_eV_per_atom": 0.22, "unenhanced_sommerfeld_coefficient_mJ_per_K2_per_mol_of_atoms": 0.52, "density_g_per_cm3": 5.52, "volume_Å3_per_atom": 13.7, "magnetic_order": "none", "dimensions_of_bonding": 3, "is_polar": false, "nearest_neighbours_Å": {"Nb–O": 2.01, "Zr–O": 2.08, "Sr–O": 2.89}, "neighbours": {"Sr": "12 O at 2.89 Å [SrO₁₂ cuboctahedron]", "Zr": "6 O at 2.08 Å [ZrO₆ octahedron]", "Nb": "6 O at 2.01 Å [NbO₆ octahedron]", "O": "1 Nb at 2.01 Å, 1 Zr at 2.08 Å (Nb–O–Zr 180°) and 4 Sr at 2.89 Å"}, "shortest_distances_of_other_pairs_Å": {"Sr–Zr": 3.54, "Sr–Nb": 3.54}, "lowest_mixture_of_other_formulas": [{"formula": "SrNbO3", "space_group": "Pnma", "share_of_atoms": 0.5, "formation_energy_eV_per_atom": -3.095, "structure_is_from": "the Materials Project"}, {"formula": "SrZrO3", "space_group": "Pnma", "share_of_atoms": 0.5, "formation_energy_eV_per_atom": -3.592, "structure_is_from": "the Materials Project"}], "energy_above_that_mixture_meV_per_atom": 49}, "structure": {"cell": {"a": 8.183}, "sites": [["Sr", "8c", 0.25, 0.25, 0.25], ["Zr", "4a", 0, 0, 0], ["Nb", "4b", 0.5, 0.5, 0.5], ["O", "24e", 0.2545, 0, 0]], "relaxed_in": "r²SCAN", "before_relaxation": {"source": "a calculated one from the Alexandria database", "space_group": "Fm-3m", "cell": {"a": 8.286}, "sites": [["Sr", "8c", 0.25, 0.25, 0.25], ["Zr", "4a", 0, 0, 0], ["Nb", "4b", 0.5, 0.5, 0.5], ["O", "24e", 0.2541, 0, 0]]}}, "notes_on_the_results": {"notes": ["Through its 12 O, Sr shares faces with 6 Sr, 4 Zr and 4 Nb, and corners with 12 Sr. Through its 6 O, Zr shares faces with 8 Sr, and corners with 6 Nb. Through its 6 O, Nb shares faces with 8 Sr, and corners with 6 Zr.", "The formation energy is relative to fcc Sr (ferromagnetic in r²SCAN, unlike the real metal; the moments lower that metal by about 8 meV per Sr atom), ω-Zr (lower in r²SCAN than its usual form), bcc Nb and O₂ molecules.", "No lower state came from starting with parallel or opposed spins. The first, coarse run had moments, which died in the relaxation."]}, "run_times": {"relaxation_and_ground_state": ["The learned potential PET-MAD, first guess at the structure, which DFT may not use (10 atoms): 11 s on 4 vCPUs (Intel Xeon).", "r²SCAN single point, 12 runs: from 3 s (10 atoms, 128 k-points, light settings) to 31 s (20 atoms, 64 k-points, spin-polarised, light settings) on 4 vCPUs (AMD EPYC), summing to 2.1 min.", "r²SCAN relaxation, 2 runs (10 atoms, 7×7×7 k-mesh, spin-polarised, 4 steps): 7 s each on 16 vCPUs (AMD EPYC).", "r²SCAN single point with band energies (10 atoms, 7×7×7 k-mesh, bands at 72 k-points): 12 s on 4 vCPUs (AMD EPYC).", "Together these used 14 vCPU-minutes."]}}